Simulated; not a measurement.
{"formula": "Zn2PaPuO8", "space_group": "Cmmm", "property": "band gap", "method": {"name": "HSE06, without phonons or spin–orbit coupling", "program": "dft", "known_error": "We have no test on such magnets, and in our tests on four magnetic dioxides of actinides HSE06 missed the measured gap by 0.3 eV on average."}, "notes": ["The least direct gap is taken within one spin.", "HSE06's band edges were sought on its k-mesh, at points where the ground state's bands lie at or near their edges, and where its own levels pointed to a narrower gap. So a place that symmetry doesn't fix is usually taken from those bands, and is only rough.", "Spin–orbit coupling, which is left out, splits a partly filled f shell, and may change this gap markedly.", "Coordinates of k are in the reciprocal axes of the conventional cell.", "The remaining notes are on the crystal's structure and ground state.", "Few compounds of Pa have been made, so a missing competing phase is likelier than usual.", "A partly filled 5f shell has several states in r²SCAN, and a calculation can end in one that is up to 0.1 eV per atom above the lowest, with another gap and another ranking of the magnetic orders.", "r²SCAN puts the filled 5f levels of plutonium too high and the empty ones too low, so the real gap may be much wider than r²SCAN's, as it was by 1.5 to 2 eV in our tests of three dioxides.", "r²SCAN can choose the wrong magnetic order, or give one to a crystal that really has none."], "caution": "The crystal's structure or ground state is in some doubt; see the notes after the results.", "structure": {"cell": {"a": 6.393, "b": 6.759, "c": 7.112}, "sites": [["Zn", "4k", 0, 0, 0.2221], ["Pa", "2b", 0.5, 0, 0], ["Pu", "2c", 0.5, 0, 0.5], ["O", "4i", 0, 0.1981, 0], ["O", "4j", 0, 0.231, 0.5], ["O", "8o", 0.2982, 0, 0.264]], "relaxed_in": "r²SCAN", "starting_structure": "a calculated one from the Alexandria database"}, "values": {"band_gap_eV": 2.13, "gap_type": "indirect", "valence_top_at": "near k = (0.57, 0, 0)", "conduction_bottom_at": "zone-boundary point k = (0, 0, 0.5)", "least_direct_gap_eV": 2.26, "least_direct_gap_at": "zone-boundary point k = (0, 1, 0.5)", "band_gap_with_spin_orbit_eV": null}, "ground_state": {"method": "r²SCAN", "program": "dft", "energy_above_hull_meV_per_atom": 87, "band_gap_eV": 1.14, "band_gap_with_spin_orbit_eV": 1.02, "magnetic_order": "ferromagnetic", "kind_of_order_is_decided_in_this_method": false}, "notes_on_the_results": {"notes": ["Both edges belong to the majority spin.", "HSE06 with spin–orbit coupling isn't set up here for magnets. The change that the coupling makes in r²SCAN would leave a gap of 2.00 eV, but what it does to this partly filled shell there needn't hold in HSE06.", "The remaining notes are on the crystal's structure and ground state.", "The ground state's moments on plutonium are the spins alone, without the orbital moments that spin–orbit coupling brings. The real moments on plutonium, and their order, may be quite different, or they may vanish.", "The magnetic order is undecided, since the lowest states are too close to rank with confidence.", "The gap depends on the order: in r²SCAN and on the same k-points, another state, with opposed spins and no net moment, has a gap that is 0.06 eV wider."]}, "run_times": {"this_property": ["HSE06 single point with band energies, 2 runs (12 atoms, 63 k-points, bands at 11 k-points, spin-polarised): 3.3 to 3.7 min each on 16 vCPUs (Intel Xeon).", "PBEsol+U single point, 2 runs (12 atoms, 16 k-points, spin-polarised): 7 s each on 4 vCPUs (AMD EPYC).", "PBEsol+U search for the lowest filling of the orbitals (12 atoms, 16 k-points, spin-polarised, light settings): 26 s on 4 vCPUs (Intel Xeon).", "Together these used 1.9 vCPU-hours."]}}